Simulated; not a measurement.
{"formula": "CaRh2Si", "space_group": "P6_3/mmc", "property": "electric field gradients and quadrupole couplings", "method": {"name": "r²SCAN", "program": "dft", "known_error": "In our tests on 74 crystals, 83 quadrupole couplings of various elements lay typically 10% from the measured ones, and within 25% four times in five, though small ones can be far off."}, "notes": ["The gradients are for atoms at rest. Vzz is the tensor's principal value of largest size. A coupling is the size of eQVzz/h, for the isotope's tabulated quadrupole moment Q (Stone, IAEA, INDC(NDS)-0833, 2021). A site's number counts its element's sites in the structure's order."], "caution": "Some of these results are doubtful; see the notes after them.", "values": {"sites": {"Ca1": {"Vzz_1e21_V_per_m2": 3.23, "asymmetry": 0.0, "Vzz_axis": "along c (towards a neighbouring Ca)", "isotope": "43Ca", "quadrupole_coupling_size_MHz": 3.19, "highest_NQR_line_MHz": 0.683}, "Ca2": {"Vzz_1e21_V_per_m2": 1.15, "asymmetry": 0.0, "Vzz_axis": "along c (towards a neighbouring Ca)", "isotope": "43Ca", "quadrupole_coupling_size_MHz": 1.13, "highest_NQR_line_MHz": 0.243}, "Rh": {"Vzz_1e21_V_per_m2": -8.68, "asymmetry": 0.98}, "Si1": {"Vzz_1e21_V_per_m2": -2.62, "asymmetry": 0.0}, "Si2": {"Vzz_1e21_V_per_m2": -3.35, "asymmetry": 0.0}, "Si3": {"Vzz_1e21_V_per_m2": -3.95, "asymmetry": 0.0}}}, "structure": {"cell": {"a": 5.595, "c": 14.753}, "sites": [["Ca", "2c", "1/3", "2/3", 0.25], ["Ca", "4f", "1/3", "2/3", 0.0402], ["Rh", "12k", 0.1651, 0.3302, 0.6326], ["Si", "2a", 0, 0, 0], ["Si", "2b", 0, 0, 0.25], ["Si", "2d", "1/3", "2/3", 0.75]], "relaxed_in": "r²SCAN", "starting_structure": "a calculated one from the Open Quantum Materials Database"}, "ground_state": {"method": "r²SCAN", "program": "dft", "energy_above_hull_meV_per_atom": 0, "magnetic_order": "none"}, "notes_on_the_results": {"notes": ["At Rh, Si1, Si2 and Si3, a coarser mesh of k-points may change the gradient by up to a quarter, or by 0.04 × 10²¹ V/m² where it is small.", "Where the asymmetry is near 1, Vzz's sign and axis say little."]}, "run_times": {"this_property": ["r²SCAN single point with electric field gradients, 2 runs (24 atoms): 10 s (324 k-points) and 11 s (720 k-points) on 16 vCPUs (AMD EPYC)."]}}